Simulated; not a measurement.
{"formula": "ScFe2", "space_group": "P6_3/mmc", "property": "relaxed structure and ground state", "method": {"name": "MS2", "program": "VASP 6.6.1", "in_general": "The crystal is relaxed with density functional theory in VASP, a plane-wave PAW code, using MS2, a meta-GGA functional, with spin. DFT starts from a learned potential's guess (PET-MAD or PET-OMat) where that lies near the starting structure, and from the starting structure too where the guess goes far. A few collinear magnetic orders are tried wherever a moment survives, and the relaxation keeps the starting symmetry unless such an order lowers it. All this is at 0 K, for perfectly ordered crystals, without zero-point energy, spin–orbit coupling, a Hubbard U or long-range dispersion forces. VASP gives the energies, forces and stresses, and our own optimiser moves the atoms and the cell, with the stress corrected for the finite cutoff. In our tests, runs on one structure settled in states up to 0.17 eV per atom apart, and volumes were up to 8% too small.", "caveats": ["In our tests on magnetic metals, MS2's runs in VASP on one structure settled in states up to 0.17 eV per atom apart."]}, "structure": {"cell": {"a": 4.904, "c": 7.975}, "sites": [["Sc", "4f", "1/3", "2/3", 0.0623], ["Fe", "2a", 0, 0, 0], ["Fe", "6h", 0.8345, 0.669, 0.25]], "relaxed_in": "MS2", "starting_structure": "a calculated one from the Materials Project", "before_relaxation": {"space_group": "P6_3/mmc", "cell": {"a": 4.988, "c": 8.138}, "sites": [["Sc", "4f", "1/3", "2/3", 0.0633], ["Fe", "2a", 0, 0, 0], ["Fe", "6h", 0.8331, 0.6662, 0.25]]}}, "values": {"volume_Å3_per_atom": 13.84, "density_g_per_cm3": 6.26, "formation_energy_eV_per_atom": -0.134, "band_gap_eV": 0.0, "magnetic_order": "ferromagnetic", "net_spin_moment_μB_per_formula_unit": 2.98, "largest_atomic_spin_moment_μB": 1.9}, "notes_on_the_results": {"notes": ["Relaxed ScFe₂: space group P6_3/mmc, 12 atoms in the primitive cell, 13.84 Å³ per atom, 6.26 g/cm³", "Neighbours: Sc has 12 Fe at 2.87 Å and 4 Sc (1 at 2.99 and 3 at 3.00 Å). Fe1 has 6 Fe at 2.44 Å and 6 Sc at 2.87 Å [icosahedron]. Fe2 has 6 Fe (4 at 2.44 and 2 at 2.47 Å) and 6 Sc at 2.87 Å [icosahedron].", "Formation energy: −0.134 eV per atom, from hcp Sc (space group P6_3/mmc, ferromagnetic in MS2, unlike the real metal) and ferromagnetic bcc Fe (space group Im-3m).", "Magnetism: ferromagnetic, with a net moment of 2.98 μB per formula unit (μ₀M = 0.835 T). The moments within atomic spheres, whose radii are about 0.4 of each atom's shortest bond and so grow with it, are Sc −0.39, Fe1 1.76, Fe2 1.90 μB. The opposed moments on Sc are too small to count in the order's name, and over 0.5 μB they would make it ferrimagnetic.", "This is the lowest state found from 14 collinear starts (three more did not converge). On the structure relaxed from parallel spins, rougher runs with fewer k-points give the states these energies in meV per Fe, by the share of pairs that are opposed: parallel, 0; 2/3 of Fe2–Fe2 at 2.44 Å, 1/3 of Fe1–Fe2 at 2.44 Å and 2/3 of Fe2–Fe2 at 2.47 Å (0.2 to 2.1 μB on Fe), +24; none of Fe2–Fe2 at 2.44 Å, none of Fe1–Fe2 at 2.44 Å and 2/3 of Fe2–Fe2 at 2.47 Å, +27. With each relaxed and with the full k-points, the best other state (all of Fe1–Fe2 at 2.44 Å) lies 12.5 meV per Fe higher. The list leaves out further states, from +55 up.", "Band gap (MS2): none, so it is a metal. The density of states at the Fermi level, averaged over about 0.1 eV, is 0.82 per eV per atom. Its spin polarisation is 10%, in favour of the majority spin."]}, "run_times": {"this_calculation": ["VASP, MS2 single point, 9 runs (12 atoms, light settings): from 11 min (48 k-points, spin-polarised) to 1.9 h (144 k-points, spin-polarised) on 4 vCPUs (AMD EPYC), summing to 5.2 h.", "VASP, MS2 single point, 9 runs (spin-polarised): from 17 min to 3.5 h (both of those: 12 atoms, 196 k-points, light settings) on 16 vCPUs (AMD EPYC), summing to 11 h.", "The learned potential PET-OMat, finite-difference Hessian to precondition DFT's relaxation, 4 runs: from 10 s to 14 s (both of those: 12 atoms) on 4 vCPUs (AMD EPYC), summing to 46 s.", "VASP, MS2 relaxation, 2 runs (12 atoms, 144 k-points, spin-polarised): 36 min (4 steps) and 2.4 h (9 steps) on 16 vCPUs.", "VASP, MS2 relaxation, 2 runs (spin-polarised): 51 min (12 atoms, 320 k-points, 4 steps) and 2.9 h (24 atoms, 60 k-points, 6 steps) on 32 vCPUs (AMD EPYC).", "VASP, MS2 single point, unfinished, 3 runs (24 atoms, 96 k-points, spin-polarised, light settings): 6.0 h each on 16 vCPUs (AMD EPYC), summing to 18 h.", "VASP, MS2 single point with band energies (12 atoms, 320 k-points, bands at 88 k-points, spin-polarised): 32 min on 16 vCPUs (AMD EPYC).", "Together these used 669 vCPU-hours."]}}